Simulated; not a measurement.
{"series": "Exchange of X in Mo(O)X3 with SiH4, giving the hydride and SiH3–X, in the gas", "what_changes": "the ligand X", "about": "These values are gathered from the members' own records, and the series may have further members that aren't given here. A pair of members is compared in the methods that have both. The methods disagree on it if two put it in opposite orders, each by more than any stated margin, and it's otherwise too close to tell if one is within that margin. Signs are counted likewise. A percentage is null where the mean size is within the margin. Agreement between methods doesn't show that they're right.", "quantities": [{"quantity": "the reaction's enthalpy at 298 K, in kJ/mol", "methods_and_checks": ["Single points, in Gaussian bases, on PBE0-D3(BJ) structures, with shared vibrational and spin–orbit terms. CCSD(T) is in a triple-zeta basis, with MP2's correction to quadruple zeta. A member may never have been made. The check that follows covers only the members that are marked as within it. On 30 measured exchange enthalpies (nearly all the mean, per ligand, of replacing all of a centre's halides, methyls or hydrides with HF or water), ωB97M-V is off by a mean of 5 kJ/mol (11%), and passes the marks that were set beforehand."], "members": [{"member": "MoOF3 (X = F)", "ωB97M-V": -44.7, "PBE0-D3(BJ)": -38.2, "r²SCAN-D4": -31.7, "ωB97M(2)": -40.9, "CCSD(T)": -57.8}, {"member": "MoOCl3 (X = Cl)", "ωB97M-V": -1.2, "PBE0-D3(BJ)": 7.9, "r²SCAN-D4": 16.1, "ωB97M(2)": 9.0, "CCSD(T)": -1.0}, {"member": "MoOBr3 (X = Br)", "ωB97M-V": 10.2, "PBE0-D3(BJ)": 20.1, "r²SCAN-D4": 28.3, "ωB97M(2)": 24.9, "CCSD(T)": 14.8}], "agreement": {"margin": 4.0, "all methods": {"on_each_member's_sign": {"agree": 2, "disagree": 0, "too_close_to_tell": 1}, "on_each_pair's_order": {"agree": 3, "disagree": 0}}, "PBE0-D3(BJ) against ωB97M-V": {"on_each_member's_sign": {"agree": 2, "disagree": 0, "too_close_to_tell": 1}, "on_each_pair's_order": {"agree": 3, "disagree": 0}, "mean_difference": 8.5, "mean_absolute_difference_as_percent_of_the_mean_size": 45.5, "mean_absolute_difference_in_changes_between_members_as_percent_of_their_mean_size": 6.2}, "r²SCAN-D4 against ωB97M-V": {"on_each_member's_sign": {"agree": 2, "disagree": 0, "too_close_to_tell": 1}, "on_each_pair's_order": {"agree": 3, "disagree": 0}, "mean_difference": 16.1, "mean_absolute_difference_as_percent_of_the_mean_size": 86.3, "mean_absolute_difference_in_changes_between_members_as_percent_of_their_mean_size": 9.3}, "ωB97M(2) against ωB97M-V": {"on_each_member's_sign": {"agree": 2, "disagree": 0, "too_close_to_tell": 1}, "on_each_pair's_order": {"agree": 3, "disagree": 0}, "mean_difference": 9.57, "mean_absolute_difference_as_percent_of_the_mean_size": 51.2, "mean_absolute_difference_in_changes_between_members_as_percent_of_their_mean_size": 19.9}, "CCSD(T) against ωB97M-V": {"on_each_member's_sign": {"agree": 2, "disagree": 0, "too_close_to_tell": 1}, "on_each_pair's_order": {"agree": 3, "disagree": 0}, "mean_difference": -2.77, "mean_absolute_difference_as_percent_of_the_mean_size": 31.9, "mean_absolute_difference_in_changes_between_members_as_percent_of_their_mean_size": 32.2}}}, {"quantity": "the saddle point's enthalpy over the separate reactants at 298 K, in kJ/mol", "methods_and_checks": ["Single points, in Gaussian bases, on PBE0-D3(BJ) structures, with shared vibrational and spin–orbit terms. CCSD(T) is in a triple-zeta basis, with MP2's correction to quadruple zeta. A member may never have been made. The check that follows covers only the members that are marked as within it. A check on 9 measured activation energies (of β-hydride elimination from alkyls of B, Al and Ga, and of the decay of SiH4, Si2H6 and GeH4) missed its marks, as only 5 gave a saddle in PBE0. With ωB97M-V added for such saddles, 9 of the same cases give one, and ωB97M-V is off by a mean of 10 kJ/mol (6.3%), and most on Si2H6, whose saddle lies under its products. Its changes between like molecules are 83% off, and too few are clear for a verdict. Any complex of the two reactants isn't calculated here. Where a Lewis acid meets a base such as NH3 or H2O, the barrier from their complex can be higher by 100 kJ/mol or more."], "members": [{"member": "MoOF3 (X = F)", "ωB97M-V": 15.7, "PBE0-D3(BJ)": 13.1, "r²SCAN-D4": 13.0, "ωB97M(2)": 17.1, "CCSD(T)": 11.8}, {"member": "MoOCl3 (X = Cl)", "ωB97M-V": 50.2, "PBE0-D3(BJ)": 42.0, "r²SCAN-D4": 51.1, "ωB97M(2)": 53.1, "CCSD(T)": 51.0}, {"member": "MoOBr3 (X = Br)", "ωB97M-V": 52.4, "PBE0-D3(BJ)": 42.9, "r²SCAN-D4": 54.5, "ωB97M(2)": 57.5, "CCSD(T)": 53.7}], "agreement": {"margin": 4.0, "all methods": {"on_each_member's_sign": {"agree": 3, "disagree": 0}, "on_each_pair's_order": {"agree": 2, "disagree": 0, "too_close_to_tell": 1}}, "PBE0-D3(BJ) against ωB97M-V": {"on_each_member's_sign": {"agree": 3, "disagree": 0}, "on_each_pair's_order": {"agree": 2, "disagree": 0, "too_close_to_tell": 1}, "mean_difference": -6.77, "mean_absolute_difference_as_percent_of_the_mean_size": 17.2, "mean_absolute_difference_in_changes_between_members_as_percent_of_their_mean_size": 18.8}, "r²SCAN-D4 against ωB97M-V": {"on_each_member's_sign": {"agree": 3, "disagree": 0}, "on_each_pair's_order": {"agree": 2, "disagree": 0, "too_close_to_tell": 1}, "mean_difference": 0.1, "mean_absolute_difference_as_percent_of_the_mean_size": 4.8, "mean_absolute_difference_in_changes_between_members_as_percent_of_their_mean_size": 13.1}, "ωB97M(2) against ωB97M-V": {"on_each_member's_sign": {"agree": 3, "disagree": 0}, "on_each_pair's_order": {"agree": 2, "disagree": 0, "too_close_to_tell": 1}, "mean_difference": 3.13, "mean_absolute_difference_as_percent_of_the_mean_size": 7.9, "mean_absolute_difference_in_changes_between_members_as_percent_of_their_mean_size": 10.1}, "CCSD(T) against ωB97M-V": {"on_each_member's_sign": {"agree": 3, "disagree": 0}, "on_each_pair's_order": {"agree": 2, "disagree": 0, "too_close_to_tell": 1}, "mean_difference": -0.6, "mean_absolute_difference_as_percent_of_the_mean_size": 5.1, "mean_absolute_difference_in_changes_between_members_as_percent_of_their_mean_size": 14.2}}}]}